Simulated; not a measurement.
{"molecule": "SiH3(hmds)", "what": "The cross section and rate for the ionisation of (bis(trimethylsilyl)amino)silane by electrons, with its polarisability, in the gas", "formula": "C6H21NSi3", "ligands": {"hmds": "bis(trimethylsilyl)amido"}, "about": "Each species is calculated as one molecule in vacuum, in its lowest form found. Molecules are chosen to fill series, and some have never been made.", "series": ["The ions of MH3(hmds), in the gas", "The ions of Si(hmds)X3, in the gas", "The ions of SiH3X, in the gas"], "method": {"structure": "The lowest form found of the neutral, a singlet, from starts that the learned potential OrbMol-v2 proposed. It was relaxed in ωB97X-D3(BJ), in PySCF.", "cross_section": "The binary-encounter-Bethe (BEB) model of Kim and Rudd (Phys. Rev. A 50, 3954), a formula with no fitted constant, on the binding and kinetic energies of Hartree–Fock orbitals from PySCF 2.15.1. Those are in def2-TZVP. The level with the largest share (98%) of the orbital that ωB97X-D3(BJ)'s ion lacks is moved to ωB97M-V's vertical ionisation energy, as is any that lies above that, and the others keep Hartree–Fock's energies, which are often too deep. The rates depend strongly on those levels, so they're rougher than the peak. It's the total over all the ions that a collision gives, but leaves out excitation followed by autoionisation. Orbitals of like energies are listed together. Atoms beyond Ne have that basis uncontracted, and SBKJC core potentials, after Huo and Kim (Chem. Phys. Lett. 319, 576). Ionisation from those cores is left out.", "on_G₀W₀'s_levels": "The same sum, on ωB97X-D3(BJ)'s orbitals in that basis, with their binding energies from PySCF's G₀W₀ (density-fitted, by analytic continuation), and with no level moved. Each estimates a band of the photoelectron spectrum, without spin–orbit coupling, though beyond about 20 eV a real band often breaks up into satellites. Levels that DFT puts deeper than 40 eV only keep DFT's energies, and are marked so. A level's make-up is Löwdin's, in the free atoms' orbitals.", "dipole_and_polarisability": "ωB97M-V without its VV10 term, in PySCF, with all electrons in x2c-TZVPPall and diffuse functions. The polarisability is the electronic part alone, from the dipole in small static fields."}, "checks_against_measurements": ["On 13 measured peak cross sections of main-group molecules (etchants, CO2 and halides of Si, Ga, Ge and Sn), BEB on Hartree–Fock's levels is off by a mean of 1.54 Å² (20.6%), and it misses the limits that were set beforehand (20% in values, 50% in their differences, and 85% of those with the right sign). Its mean signed error is -9.8%, and its largest is 3.71 Å². Its differences between related molecules are 38% off, and 10 of the 11 that are clearly not zero have the right sign. On those 13, BEB on G₀W₀'s levels is off by 22.7%, and misses the limits too. On 7 more (alcohols, oxides of nitrogen and C2H2), which are too few to judge, the two are off by 12.5% and 20.6%, or 16.1% and 19.5% with a rough value for SiMe4.", "The rates, and the cross sections away from the peak, aren't checked.", "On 240 measured photoelectron bands up to 20 eV, of 50 small closed-shell molecules with no metal (matched in order), G₀W₀ is off by a mean of 0.24 eV (1.6%) and at most 1.0 eV, which passes the limit of 3% that was set beforehand. On 58 measured first bands of closed shells, many with heavy atoms, G₀W₀ is off by a mean of 0.15 eV (1.3%) and at most 0.5 eV, which passes the limit of 3% that was set beforehand. Radicals' aren't checked.", "On 16 measured polarisabilities (of hydrides, halides, three metallocenes and OsO4), ωB97M-V is off by a mean of 0.31 Å³ (3.6%), which passes the limit of 6% that was set beforehand, as do its trends. It had no case like this one, so this counts as unchecked."], "vertical_ionisation_energy_eV": {"ωB97M-V": 8.86, "PBE0-D3(BJ)": 8.5, "r²SCAN-D4": 8.31, "B2GP-PLYP-D3(BJ)": 8.88}, "Hartree–Fock_orbitals_[binding_eV,kinetic_eV,electrons]": [[10.2, 36.6, 2, "moved to the ionisation energy"], [11.6, 29.8, 6], [12.4, 23.0, 4], [13.4, 28.6, 2], [13.5, 22.9, 2], [13.8, 30.2, 2], [14.4, 26.6, 6], [14.7, 25.6, 6], [15.3, 23.7, 6], [15.6, 22.8, 4], [15.9, 22.7, 2], [16.4, 22.1, 2], [18.3, 24.8, 2], [19.5, 15.7, 2], [25.1, 33.0, 8], [26.2, 29.6, 4], [30.4, 43.3, 2], [304.7, 435.9, 12], [422.1, 601.8, 2]], "BEB_cross_section_Å²": {"10 eV": 0.185, "12 eV": 0.618, "15 eV": 2.88, "20 eV": 9.77, "30 eV": 19.7, "50 eV": 27.5, "70 eV": 29.0, "100 eV": 27.9, "200 eV": 21.7, "500 eV": 12.5, "1000 eV": 7.53}, "its_peak": {"eV": 72, "Å²": 29.0}, "BEB_rate_coefficient_for_Maxwellian_electrons_m³_per_s": {"kT = 2 eV": {"value": 5.2e-16, "with_the_methods'_highest_and_lowest_ionisation_energies": [5.2e-16, 6.2e-16]}, "kT = 3 eV": {"value": 4.7e-15, "with_the_methods'_highest_and_lowest_ionisation_energies": [4.6e-15, 5.1e-15]}, "kT = 5 eV": {"value": 3.4e-14, "with_the_methods'_highest_and_lowest_ionisation_energies": [3.4e-14, 3.5e-14]}, "kT = 10 eV": {"value": 1.9e-13, "with_the_methods'_highest_and_lowest_ionisation_energies": [1.9e-13, 2e-13]}}, "on_G₀W₀'s_levels": {"G₀W₀_levels_[binding_eV,kinetic_eV,electrons,make-up]": [[9.2, 38.0, 2, "52% N 2p, 28% C 2p"], [10.8, 30.6, 6, "65% C 2p"], [11.5, 24.8, 2, "37% C 2p, 30% H 1s"], [11.6, 23.3, 2, "45% H 1s, 25% Si 3p"], [12.4, 28.7, 2, "37% C 2p, 27% H 1s"], [12.6, 22.4, 2, "38% H 1s, 26% Si 3p"], [12.7, 30.9, 2, "33% N 2p, 29% C 2p"], [13.5, 27.2, 6, "58% C 2p, 39% H 1s"], [13.8, 26.0, 6, "58% C 2p, 37% H 1s"], [14.3, 24.0, 6, "55% C 2p, 33% H 1s"], [14.7, 23.0, 4, "55% C 2p, 31% H 1s"], [15.0, 22.9, 4, "49% C 2p, 25% H 1s"], [16.6, 24.8, 2, "35% N 2p, 27% C 2p"], [17.8, 15.7, 2, "37% Si 3s, 31% H 1s"], [22.0, 33.8, 8, "51% C 2s, 37% H 1s"], [22.8, 31.8, 2, "46% C 2s, 32% H 1s"], [22.9, 28.4, 2, "47% C 2s, 31% H 1s"], [25.5, 42.3, 2, "56% N 2s"], [278.8, 435.5, 12, "99% C 1s", "DFT's"], [391.0, 601.3, 2, "100% N 1s", "DFT's"]], "BEB_cross_section_Å²": {"10 eV": 0.108, "12 eV": 0.9, "15 eV": 4.29, "20 eV": 12.4, "30 eV": 23.3, "50 eV": 31.4, "70 eV": 32.6, "100 eV": 31.1, "200 eV": 23.9, "500 eV": 13.7, "1000 eV": 8.21}, "its_peak": {"eV": 68, "Å²": 32.6}, "BEB_rate_coefficient_for_Maxwellian_electrons_m³_per_s": {"kT = 2 eV": 6.7e-16, "kT = 3 eV": 6.1e-15, "kT = 5 eV": 4.3e-14, "kT = 10 eV": 2.3e-13}, "agreement": "Its first level, at 9.24 eV, is 4% above ωB97M-V's vertical ionisation energy. Its peak is 13% above that on Hartree–Fock's levels, and its rate at kT = 3 eV is 31% above theirs."}, "in_ωB97M-V": {"dipole_moment_D": 0.96, "mean_polarisability_Å³": 23.0}, "atoms_in_ωB97X-D3(BJ)_Å": "Si 0.000 0.000 0.000; H 1.024 -0.822 -0.702; H -0.371 1.112 -0.913; H -1.204 -0.852 0.195; C 2.001 2.968 0.290; Si 0.749 2.398 1.559; C 1.326 2.967 3.246; C -0.905 3.214 1.241; N 0.591 0.660 1.481; Si 1.276 -0.448 2.641; C 0.809 -2.198 2.157; C 0.617 -0.164 4.370; C 3.144 -0.318 2.634; H 2.106 4.065 0.304; H 1.709 2.672 -0.730; H 2.990 2.529 0.498; H 2.263 2.493 3.574; H 1.509 4.053 3.189; H 0.562 2.800 4.019; H -0.811 4.308 1.338; H -1.294 2.999 0.235; H -1.651 2.872 1.976; H 1.185 -2.484 1.163; H 1.253 -2.892 2.889; H -0.281 -2.352 2.171; H 1.036 0.729 4.852; H -0.481 -0.067 4.358; H 0.870 -1.033 5.000; H 3.539 -0.558 1.634; H 3.589 -1.024 3.354; H 3.491 0.693 2.898", "run_times": ["ωB97X-D3(BJ) relaxations of a neutral species, with its vibrations, and its single points in four functionals and with spin–orbit coupling, and its ions at that structure, its Hartree–Fock orbitals and its dipole in small fields, in PySCF (31 atoms): 1,395 s on 16 vCPUs (AMD EPYC).", "ωB97X-D3(BJ) single points of a neutral and its cation, with the neutral's Hartree–Fock orbitals and G0W0 levels, in PySCF (31 atoms): 287 s on 16 vCPUs (Intel Xeon)."]}